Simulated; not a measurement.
{"formula": "Li2BaPu2O7", "space_group": "I4/mmm", "property": "refractive index and optical absorption", "method": {"name": "r²SCAN by independent particles, moved to HSE06's gap, without excitons, local fields, phonons or spin–orbit coupling", "program": "dft", "known_error": "We have no test on magnets, and in our tests on 54 other crystals with direct gaps over 1.2 eV, it missed the refractive index measured below the gap by 3% on average."}, "notes": ["Spin–orbit coupling, which is left out, splits a partly filled f shell, and may change the gap and this spectrum markedly.", "The onsets share the error of HSE06's gap. We have no test on such magnets, and in our tests on four magnetic dioxides of actinides HSE06 missed the measured gap by 0.3 eV on average.", "Coordinates of k are in the reciprocal axes of the conventional cell.", "The remaining notes are on the crystal's structure and ground state.", "A partly filled 5f shell has several states in r²SCAN, and a calculation can end in one that is up to 0.1 eV per atom above the lowest, with another gap and another ranking of the magnetic orders.", "r²SCAN puts the filled 5f levels of plutonium too high and the empty ones too low, so the real gap may be much wider than r²SCAN's, as it was by 1.5 to 2 eV in our tests of three dioxides.", "r²SCAN can choose the wrong magnetic order, or give one to a crystal that really has none."], "caution": "Some of these results are doubtful; see the notes after them.", "values": {"refractive_index_at_long_wavelengths": 2.14, "electronic_permittivity": 4.59, "refractive_index_at_589_nm": 2.24, "refractive_index_at_589_nm_by_polarisation": {"across c": 2.24, "along c": 2.23}, "birefringence_at_long_wavelengths": 0.028, "birefringence_at_589_nm": 0.009, "abbe_number": null, "onset_of_direct_absorption_at_1_per_μm_eV": 2.77, "onset_above_band_gap_eV": 0.23, "onset_of_direct_absorption_at_10_per_μm_eV": 3.62, "direct_absorption_at_589_nm_per_μm": 0, "efficiency_of_an_ideal_solar_cell_0.5_μm_thick_by_direct_absorption_percent": 6.7}, "structure": {"cell": {"a": 4.292, "c": 18.186}, "sites": [["Li", "4d", 0, 0.5, 0.25], ["Ba", "2a", 0, 0, 0], ["Pu", "4e", 0, 0, 0.3806], ["O", "2b", 0, 0, 0.5], ["O", "4e", 0, 0, 0.2711], ["O", "8g", 0, 0.5, 0.11]], "relaxed_in": "r²SCAN", "starting_structure": "a calculated one from the Alexandria database"}, "ground_state": {"method": "r²SCAN", "program": "dft", "energy_above_hull_meV_per_atom": 78, "magnetic_order": "antiferromagnetic"}, "notes_on_the_results": {"notes": ["Every transition is moved up by 1.68 eV, which makes the least direct gap 2.73 eV, as in HSE06. The band gap in HSE06 is 2.54 eV, and without phonons nothing is absorbed between the two.", "The transition across r²SCAN's least direct gap, at the zone-boundary point k = (0.5, 0, 0.5), is forbidden or nearly so: its Kane energy 2|p|²/m is under 0.01 eV. No transition at that point up to 3.0 eV higher has a mean Kane energy of 1 eV.", "Some polarisation reaches 1 per μm at 2.74 eV, and at 3.32 eV all of them do, a spread of 0.58 eV. By axis, it is first reached at 2.75 eV across c and 3.31 eV along c.", "Up to 10 eV, the mean ε₂, smoothed by 0.1 eV, has peaks of 3.0 at 4.5 eV, 4.9 at 6.6 eV and 5.6 at 7.6 eV.", "The mean index rises by 0.0977 from 656 to 486 nm, for an Abbe number of 12.7, which doesn't count, since the crystal absorbs at or near those wavelengths.", "Sunlight (AM1.5G) offers 5.8 mA/cm² above the band gap of 2.54 eV, of which a film 500 nm thick on a mirror, with no reflection at its front, absorbs 3.3 by direct transitions. With only the radiative loss of a perfect absorber with that gap, a film's efficiency would be 6.7%. That is as uncertain as the absorption near the edge.", "The shift exceeds the gap that it corrects, so the strength of the absorption near the edge is uncertain. Where that absorption is strong, the index is uncertain too, even at long wavelengths. In a magnet one shift for all transitions is crude, and those within an ion's own shell, which colour many such crystals, are missing. Its magnetic order, with its orbitals, has less symmetry than the given structure, and so adds to any difference between polarisations. Domains, or warmth, would average that part out. With Pu, spin–orbit coupling could lower the edge by anything from almost nothing to about 1.2 eV, and no value from this spectrum is corrected for that. If p, d or f levels of Pu form a band edge, spin–orbit coupling mixes them, which can brighten a weak or forbidden transition, though not one that parity forbids, and can shrink the spread between polarisations. r²SCAN misplaces the f levels of Pu, so the transitions from or to them are unreliable.", "The order of its spins splits polarisations that the given structure makes alike, so the spread of the onsets is unsure, and the birefringence may owe something to that order.", "The remaining notes are on the crystal's structure and ground state.", "The ground state's moments on plutonium are the spins alone, without the orbital moments that spin–orbit coupling brings. The real moments on plutonium, and their order, may be quite different, or they may vanish.", "A distortion to a lower symmetry strains the crystal by up to 0.2% and shifts atoms by up to 0.06 Å, which is averaged out in the structure that is given."]}, "run_times": {"this_property": ["HSE06 single point with band energies, 2 runs (12 atoms, 60 k-points, bands at 3 k-points, spin-polarised): 7.7 to 9.6 min each on 16 vCPUs (Intel Xeon).", "PBEsol+U single point, 2 runs (12 atoms, 20 k-points, spin-polarised): 20 to 33 s each on 4 vCPUs (Intel Xeon).", "PBEsol+U search for the lowest filling of the orbitals (12 atoms, 20 k-points, spin-polarised, light settings): 65 s on 4 vCPUs (Intel Xeon).", "r²SCAN single point with independent-particle optics, 2 runs (12 atoms, 243 k-points, spin-polarised): 4.6 min (1 k-point for the optics, 45 empty bands) and 7.7 min (66 empty bands, k·p interpolation between the k-points) on 16 vCPUs (Intel Xeon).", "Together these used 8.0 vCPU-hours."]}}